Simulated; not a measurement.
{"material": "amorphous SiO₂/largely crystalline HfO₂ with an oxide layer of Ce, at 10.9×10¹⁴ cations/cm²", "family": "thinner and thicker dipole layers between amorphous silica and largely crystalline hafnia", "design": {"dopant": "Ce", "codopant": null, "share": 50, "cations": 12}, "added_cations_1e14_per_cm2": {"Ce": 10.88}, "method": "Learned potentials made this structure. NEP89 quenched the two films, and PET-MAD relaxed them, and then, with every mass set to 25 u, melted the middle of the stack at 5000 K, held it at 3200 K for 4.5 ps, cooled it to 1400 K in 9 ps and then to 100 K, and relaxed it. r²SCAN at 500 eV (PAW, Γ point, dipole correction) then relaxed it for up to 12 steps, towards 0.12 eV/Å. Atoms tagged 0 stayed where the potentials put them, and those tagged 2 moved as one body. The undoped stacks' and crystalline oxides' values were calculated beforehand in the DFT code, with the same PAW files. A threshold shift is the vacuum step of a blank, which is the same stack with a layer of HfO₂, less this stack's. The blank's layer has as many cations as this one. What HSE06 adds to the blank is taken from a blank with eight. No cell was tested for whether bonds still join the silica to the hafnia.", "check_against_measurements": "At this dose the method failed its check. With La, Al and Y, mean shifts from the blank were 0.37 V off, where predicting no shift gives 0.29, though the three came out in the measured order. From the stack with no layer, which wasn't the check's zero, they were 0.20 V off. The measured values were interpolated or scaled from other doses, and the other elements and quantities are unchecked at this one. No measured shift was compared for Ce.", "limits": "There is no silicon channel, gate metal or fixed charge, and the layer was put at the interface by hand. The potentials have no explicit long-range electrostatics. PET-MAD's energies favour large dipoles more than r²SCAN's do, so it probably exaggerates differences between layers. The slab's free faces can set its gap. The melt's height is fixed by an assumed volume for each oxide, which the added thickness mostly repeats.", "note": "This is one small glass. Its step scatters from glass to glass by 0.6 to 1.2 V, depending on the layer, so only the mean of many is a prediction. A state's shares are as the DFT code divides it among the atoms, and another division would give other shares.", "zero_of_the_shifts": "The blank only adds HfO₂ to HfO₂, which should shift nothing, yet its vacuum step lies 0.41 ± 0.05 V from that of the stack with no layer, for an unknown cause. So the zero of these shifts is unsure by about that much, and those from the blank were mostly more negative than the measured ones.", "threshold_shift_of_all_cells_V": {"mean": -0.742, "standard_error": 0.063, "cells": 125, "mean_from_the_stack_with_no_layer": -0.341}, "r2SCAN": {"vacuum_step_hafnia_less_silica_eV": -0.922, "slab_gap_eV": 1.315, "highest_filled_state_shares": {"O": 0.95, "Si": 0.0, "Hf": 0.04, "Ce": 0.0}, "lowest_empty_state_shares": {"O": 0.03, "Si": 0.0, "Hf": 0.0, "Ce": 0.96}, "threshold_shift_V": -0.917, "largest_force_left_eV_per_angstrom": 1.012, "dopants": {"Ce": {"effective_coordination_number": 5.22, "oxygen_bond_angstrom": 2.238, "share_of_its_oxygens_on_Si": 0.29, "share_of_its_oxygens_on_Hf": 0.55}}, "Si_O_Si_bridges": 42, "oxygens_on_one_Si": 12, "O_O_bonds": 0}, "structure_from_the_learned_potentials": {"cell_angstrom": [10.5, 10.5, 31.0], "elements": "O O O O O Si Si O O O O O O O Si O O Si O O O Si Si Si Si O O Si O O O Si O Si O O O O O O O Si O O O Si O Si O O Si Si O O Si O Si O O Si Si O O O Si O Si O O Si O Si O O O O Hf Hf O Hf Hf O O O O O O O O Hf O O Hf Hf O Hf O Hf Hf O O O Hf O Hf Hf O Hf O Hf O O O O Hf O Hf Hf O Hf O Hf O Hf O O O O O O O O O O O O O O O Hf Hf Hf O O O Ce O O O O O O Ce Ce Ce O Ce Ce O O O O O O O O O O O Ce O O O O Ce Ce Ce Ce Ce O", "tags": "000100001100000111100001011101001111100100100110101111101101001110011110211212212211111222212122211111211222112122121222111211122212112221212112111111111111111111111111111111111111", "positions_angstrom": [[8.595, 2.858, 5.304], [7.49, 2.323, 7.614], [4.572, 2.184, 7.898], [8.793, 8.212, 16.814], [8.938, 7.068, 8.555], [7.246, 3.088, 6.205], [4.482, 1.883, 6.309], [7.182, 4.684, 6.488], [3.504, 2.597, 17.9], [5.2, 0.07, 9.193], [0.291, 10.341, 7.968], [3.583, 8.041, 5.852], [9.866, 8.601, 6.262], [5.073, 6.066, 6.416], [10.054, 2.414, 5.906], [7.898, 5.025, 11.817], [2.15, 6.356, 11.649], [4.945, 1.652, 9.416], [7.272, 0.028, 14.503], [5.875, 2.416, 5.625], [7.478, 7.368, 6.454], [3.532, 6.531, 6.456], [8.811, 2.454, 8.536], [2.711, 0.728, 11.214], [6.568, 6.095, 6.991], [8.808, 3.736, 9.548], [3.861, 4.845, 12.842], [2.838, 4.404, 14.073], [2.935, 6.519, 7.977], [3.36, 4.782, 10.032], [10.207, 0.818, 5.568], [3.209, 9.513, 6.44], [6.271, 2.282, 13.073], [8.966, 7.665, 10.118], [1.997, 3.136, 13.56], [8.686, 3.376, 17.377], [9.0, 1.133, 9.44], [2.65, 5.409, 5.642], [6.499, 6.269, 8.612], [6.2, 2.206, 10.315], [4.184, 0.282, 6.064], [2.167, 3.931, 6.183], [0.93, 5.729, 9.498], [8.343, 9.506, 8.081], [10.048, 2.59, 7.516], [6.014, 7.009, 9.967], [1.76, 5.629, 14.276], [9.527, 10.202, 8.978], [5.116, 6.283, 11.174], [0.786, 3.398, 5.48], [3.647, 5.558, 11.429], [0.462, 5.992, 15.193], [9.659, 9.147, 10.188], [4.935, 8.086, 9.489], [0.634, 5.838, 11.082], [2.064, 4.099, 7.818], [4.09, 9.418, 9.336], [3.032, 0.479, 12.81], [1.741, 9.798, 5.844], [8.906, 3.946, 11.18], [8.673, 8.107, 7.286], [3.147, 9.31, 8.042], [9.93, 6.904, 11.182], [5.416, 9.086, 12.915], [6.913, 9.704, 13.126], [3.262, 2.797, 5.779], [2.335, 5.307, 8.888], [8.008, 8.47, 13.22], [7.198, 0.173, 11.82], [7.0, 1.787, 11.723], [7.395, 7.594, 10.61], [0.245, 10.005, 6.378], [3.844, 2.702, 25.629], [2.394, 2.655, 21.746], [6.364, 9.478, 18.03], [1.402, 2.701, 25.69], [8.74, 0.952, 21.57], [2.551, 4.45, 25.264], [9.052, 7.95, 23.675], [0.919, 9.695, 20.394], [10.463, 6.2, 24.165], [9.092, 9.705, 25.626], [2.46, 6.189, 21.79], [3.756, 8.506, 15.086], [9.619, 6.507, 14.395], [4.938, 9.702, 22.015], [0.808, 9.633, 18.218], [9.092, 2.705, 25.628], [6.65, 2.702, 25.683], [2.55, 0.95, 25.263], [6.331, 0.953, 23.865], [7.712, 6.204, 21.767], [7.797, 4.452, 25.257], [3.571, 4.371, 21.534], [1.402, 9.699, 25.688], [10.465, 2.702, 24.16], [9.054, 0.959, 23.672], [0.929, 2.678, 20.258], [3.602, 0.973, 21.549], [0.578, 9.722, 13.872], [0.459, 6.369, 18.387], [2.428, 9.666, 21.777], [2.551, 7.949, 25.266], [4.857, 0.816, 19.935], [0.967, 6.097, 20.37], [5.213, 6.203, 24.155], [6.327, 4.453, 23.866], [7.798, 7.951, 25.258], [2.068, 7.876, 19.904], [10.279, 2.411, 16.483], [3.804, 0.953, 23.678], [9.983, 8.219, 20.056], [6.651, 6.203, 25.681], [3.844, 9.705, 25.635], [8.743, 8.014, 21.601], [3.802, 7.956, 23.678], [3.522, 7.935, 21.561], [7.8, 0.953, 25.255], [1.079, 0.951, 23.874], [10.466, 9.7, 24.159], [10.211, 6.208, 21.974], [8.757, 4.434, 21.528], [4.799, 4.442, 19.841], [5.213, 2.702, 24.156], [2.102, 4.426, 20.022], [10.178, 2.72, 21.975], [7.662, 2.693, 21.512], [1.077, 4.453, 23.878], [1.404, 6.2, 25.696], [3.847, 6.203, 25.632], [10.181, 9.71, 22.086], [6.652, 9.703, 25.683], [7.462, 8.098, 19.936], [7.529, 0.699, 19.744], [9.049, 4.458, 23.673], [3.8, 4.456, 23.676], [9.092, 6.202, 25.637], [4.898, 2.69, 21.955], [1.079, 7.947, 23.877], [6.112, 9.691, 20.267], [5.213, 9.703, 24.16], [1.844, 7.838, 17.71], [4.794, 8.075, 19.973], [6.329, 7.953, 23.866], [3.426, 6.588, 17.427], [9.097, 5.243, 17.902], [1.166, 1.137, 11.251], [10.095, 4.43, 19.983], [0.088, 4.708, 16.146], [3.349, 9.293, 17.552], [6.041, 3.07, 17.584], [4.922, 6.195, 21.993], [4.365, 4.498, 17.398], [9.509, 8.853, 14.92], [5.216, 8.058, 16.964], [0.802, 2.398, 18.218], [8.778, 9.752, 18.263], [6.18, 6.267, 20.112], [6.335, 7.022, 15.079], [6.088, 6.199, 17.881], [10.097, 0.837, 20.097], [1.388, 1.392, 15.747], [2.155, 0.907, 19.968], [0.887, 7.418, 15.932], [9.168, 0.65, 16.766], [3.107, 9.705, 10.617], [3.76, 4.196, 15.362], [9.515, 2.257, 14.563], [8.511, 2.471, 11.762], [0.813, 1.42, 13.444], [10.472, 4.422, 11.571], [3.62, 1.777, 10.367], [7.598, 9.748, 21.817], [7.313, 4.29, 14.844], [3.318, 8.819, 13.293], [6.267, 2.616, 19.633], [7.328, 6.176, 13.623], [7.253, 2.318, 15.006], [2.502, 0.862, 17.647], [7.606, 4.592, 19.716]]}, "structure_after_r2SCAN": {"cell_angstrom": [10.5, 10.5, 31.0], "elements": "O O O O O Si Si O O O O O O O Si O O Si O O O Si Si Si Si O O Si O O O Si O Si O O O O O O O Si O O O Si O Si O O Si Si O O Si O Si O O Si Si O O O Si O Si O O Si O Si O O O O Hf Hf O Hf Hf O O O O O O O O Hf O O Hf Hf O Hf O Hf Hf O O O Hf O Hf Hf O Hf O Hf O O O O Hf O Hf Hf O Hf O Hf O Hf O O O O O O O O O O O O O O O Hf Hf Hf O O O Ce O O O O O O Ce Ce Ce O Ce Ce O O O O O O O O O O O Ce O O O O Ce Ce Ce Ce Ce O", "tags": "000100001100000111100001011101001111100100100110101111101101001110011110211212212211111222212122211111211222112122121222111211122212112221212112111111111111111111111111111111111111", "positions_angstrom": [[8.595, 2.858, 5.304], [7.49, 2.323, 7.614], [4.572, 2.184, 7.898], [8.404, 7.308, 16.383], [8.938, 7.068, 8.555], [7.246, 3.088, 6.205], [4.482, 1.883, 6.309], [7.182, 4.684, 6.488], [3.368, 1.714, 17.609], [5.197, 0.038, 9.212], [0.291, 10.341, 7.968], [3.583, 8.041, 5.852], [9.866, 8.601, 6.262], [5.073, 6.066, 6.416], [10.054, 2.414, 5.906], [7.907, 5.008, 11.787], [2.172, 6.322, 11.631], [4.912, 1.625, 9.409], [6.282, 0.263, 14.57], [5.875, 2.416, 5.625], [7.478, 7.368, 6.454], [3.532, 6.531, 6.456], [8.811, 2.454, 8.536], [2.613, 0.665, 11.087], [6.568, 6.095, 6.991], [8.783, 3.763, 9.502], [3.707, 4.522, 12.683], [2.617, 3.987, 13.811], [2.935, 6.519, 7.977], [3.374, 4.746, 9.982], [10.207, 0.818, 5.568], [3.209, 9.513, 6.44], [6.302, 2.719, 13.019], [8.953, 7.657, 10.114], [1.668, 2.804, 13.316], [8.39, 2.483, 16.954], [8.985, 1.131, 9.435], [2.65, 5.409, 5.642], [6.499, 6.269, 8.612], [6.138, 2.212, 10.329], [4.184, 0.282, 6.064], [2.167, 3.931, 6.183], [0.932, 5.76, 9.474], [8.343, 9.506, 8.081], [10.048, 2.59, 7.516], [6.01, 6.956, 10.001], [1.598, 5.243, 14.07], [9.527, 10.202, 8.978], [5.116, 6.177, 11.207], [0.786, 3.398, 5.48], [3.633, 5.452, 11.405], [0.212, 5.628, 14.811], [9.608, 9.157, 10.204], [4.908, 8.025, 9.544], [0.635, 5.834, 11.054], [2.064, 4.099, 7.818], [4.097, 9.371, 9.336], [2.852, 0.497, 12.692], [1.741, 9.798, 5.844], [8.91, 3.958, 11.12], [8.673, 8.107, 7.286], [3.147, 9.31, 8.042], [9.952, 6.914, 11.155], [5.163, 9.057, 12.739], [6.52, 9.815, 13.254], [3.262, 2.797, 5.779], [2.335, 5.307, 8.888], [7.667, 8.653, 13.569], [7.031, 0.327, 12.042], [6.943, 1.926, 11.762], [7.39, 7.558, 10.644], [0.245, 10.005, 6.378], [3.341, 1.96, 25.264], [1.896, 1.931, 21.379], [5.905, 8.716, 17.727], [0.899, 1.959, 25.324], [8.278, 0.223, 21.194], [2.048, 3.708, 24.898], [8.549, 7.208, 23.31], [0.456, 9.032, 20.039], [9.96, 5.458, 23.8], [8.589, 8.963, 25.26], [1.966, 5.396, 21.431], [3.388, 8.753, 14.975], [9.507, 6.265, 13.896], [4.447, 8.968, 21.666], [0.398, 8.966, 17.845], [8.589, 1.962, 25.262], [6.147, 1.96, 25.317], [2.047, 0.208, 24.897], [5.828, 0.211, 23.499], [7.245, 5.452, 21.392], [7.294, 3.71, 24.891], [3.114, 3.624, 21.186], [0.899, 8.956, 25.323], [9.962, 1.96, 23.794], [8.551, 0.216, 23.306], [0.474, 1.931, 19.875], [3.134, 0.238, 21.21], [0.574, 9.272, 13.39], [-0.059, 5.703, 18.066], [1.947, 8.944, 21.429], [2.048, 7.207, 24.9], [4.446, 0.092, 19.625], [0.504, 5.252, 19.991], [4.71, 5.46, 23.79], [5.824, 3.711, 23.5], [7.295, 7.209, 24.892], [1.527, 7.13, 19.647], [9.812, 1.24, 16.252], [3.301, 0.211, 23.312], [9.427, 7.657, 19.61], [6.148, 5.461, 25.315], [3.341, 8.963, 25.269], [8.285, 7.268, 21.236], [3.3, 7.214, 23.313], [3.018, 7.174, 21.23], [7.298, 0.211, 24.889], [0.576, 0.209, 23.508], [9.964, 8.958, 23.793], [9.726, 5.511, 21.556], [8.304, 3.682, 21.122], [4.39, 3.657, 19.518], [4.71, 1.96, 23.791], [1.738, 3.676, 19.557], [9.676, 1.978, 21.614], [7.171, 1.954, 21.082], [0.574, 3.711, 23.512], [0.901, 5.458, 25.33], [3.344, 5.46, 25.266], [9.703, 8.977, 21.704], [6.149, 8.961, 25.318], [6.992, 7.337, 19.57], [7.087, -0.064, 19.37], [8.546, 3.716, 23.307], [3.297, 3.714, 23.31], [8.589, 5.459, 25.271], [4.417, 1.947, 21.596], [0.576, 7.204, 23.511], [5.624, 8.944, 19.96], [4.71, 8.961, 23.794], [1.337, 7.163, 17.542], [4.322, 7.322, 19.678], [5.826, 7.211, 23.501], [2.87, 5.923, 16.943], [8.604, 4.563, 17.207], [1.026, 0.884, 10.982], [9.681, 3.635, 19.623], [-0.325, 4.413, 15.717], [2.919, 8.516, 17.494], [5.682, 2.638, 17.054], [4.428, 5.432, 21.631], [3.735, 3.848, 17.236], [9.598, 8.504, 14.704], [4.637, 7.394, 16.574], [0.534, 1.666, 17.82], [8.175, 8.684, 17.944], [5.724, 5.51, 19.769], [5.458, 6.638, 14.648], [5.407, 5.507, 17.527], [9.678, 0.18, 19.736], [0.994, 0.562, 15.396], [1.748, 0.173, 19.603], [0.636, 7.014, 15.62], [8.873, -0.494, 16.294], [3.099, 9.632, 10.6], [3.502, 3.619, 15.092], [9.172, 1.597, 14.37], [8.52, 2.471, 11.693], [0.435, 1.103, 13.117], [10.481, 4.398, 11.488], [3.535, 1.728, 10.296], [7.125, 8.996, 21.451], [7.524, 4.51, 15.208], [3.057, 8.843, 13.106], [5.818, 1.866, 19.258], [7.118, 5.998, 13.619], [6.778, 2.325, 15.103], [2.246, 0.095, 17.306], [7.165, 3.857, 19.289]]}, "run_times": ["melt and quench of 2 cells with the learned potential PET-MAD, 64 runs (180 atoms): 2,544 to 5,465 s each on 4 vCPUs (AMD EPYC, Intel Xeon).", "r²SCAN relaxation, 127 runs (180 atoms): 558 to 12,392 s each on 16 vCPUs (AMD EPYC, Intel Xeon).", "HSE06 single point, 4 runs (180 atoms): 775 to 987 s each on 16 vCPUs (AMD EPYC, Intel Xeon)."]}